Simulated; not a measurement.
{"material": "amorphous Si₄₀Ge₁₆Te₄₄", "family": "selector and phase-change alloys", "design": {"base": "Te", "second": "Ge", "second_percent": 16, "third": "Si", "third_percent": 40, "fourth": null, "fourth_percent": 0}, "nominal_atomic_percent": {"Ge": 16.0, "Si": 40.0, "Te": 44.0}, "method": "One cell of this glass, which learned potentials quenched from the melt and DFT then relaxed. One cell's values scatter about the glass's. The melts were cooled under a load, which was chosen to bring six trial glasses near their measured densities. So fast a quench leaves more disorder than a real glass has, and the composition may really crystallise or unmix. VASP then calculated the cells in r²SCAN+rVV10 at one k-point, without spin. A cell counts as relaxed if no force is over 0.15 eV/Å. A learned potential proposes how the ions follow a strain or a field, and directions in which it slides are pinned. That can leave one cell's modulus a fifth too high. The moduli are Voigt's averages, an upper bound. Neighbours are counted within 0.4 Å of the sum of their covalent radii but not across four-membered rings, and their means are over the atoms. The mean bond length averages each kind of bond's median. The formation energy is from the elements' crystals and molecules, whose runs had their own cutoff and k-meshes, with no correction. The electrons' responses are plain r²SCAN's. The spectrum is of independent electrons on a finer mesh, with the empty bands raised by HSE06's shift. Tauc's line is fitted where α is 100,000 to 400,000 per cm. The index is at 1550 nm, from that spectrum alone. The index leaves out the defects' absorption, below the Tauc gap or under 0.25 eV in r²SCAN. A nearly gapless cell's index can be a fifth from the others'.", "check_against_measurements": {"summary": "Against measurements on chalcogenide films and glasses, this method's mean error, and its root-mean-square error in a change, were: density 3% low and 4% (32 cases, and 1 with no value); Young's modulus 14% low and 20% (32 cases); index 7% high and 11% (18 cases); dielectric constant κ 4% high and 24% (8 cases, and 2 with no value); Tauc gap 22% low and 29% (27 cases). Over amorphous materials of all sorts, they were 1% high and 2% for 50 bond lengths, and 1% high and 13% for 53 coordination numbers. Between like materials the Tauc gap did no better than predicting no change. There were too few cases to judge dielectric constant κ. No formation energy or thermal conductivity was compared.", "properties": {"density": {"bar": "met", "least_change_taken_as_resolved": "10%"}, "Young's modulus": {"bar": "missed, with an error in a change of 20%, against a bar of 13% and 44% for predicting no change", "least_change_taken_as_resolved": "22%"}, "refractive index": {"bar": "missed, with an error in a change of 11%, against a bar of 3.5% and 22% for predicting no change", "least_change_taken_as_resolved": "13%"}, "mean bond length": {"bar": "missed, with an error in a change of 2.7% among films, against a bar of 2% and 22% for predicting no change", "least_change_taken_as_resolved": "4%"}, "mean coordination number": {"bar": "missed, with an error in a change of 13% (15% among films), against a bar of 10% and 69% for predicting no change", "least_change_taken_as_resolved": "17%"}}, "failed": {"Tauc gap, between like materials": "an error in a change of 29%, against a bar of 9% and 24% for predicting no change"}}, "atoms_in_the_cell": {"Ge": 16, "Si": 40, "Te": 44}, "density_g_per_cm3": 4.36, "youngs_modulus_gpa": 34.942, "mean_coordination": 3.1, "mean_bond_length_angstrom": 2.519, "formation_energy_ev_per_atom": 0.069, "bulk_modulus_gpa": 23.923, "shear_modulus_gpa": 13.904, "failures": [], "structure_from_the_learned_potential": {"cubic_cell_side_angstrom": 14.459, "positions_angstrom": {"Ge": [[3.174, 0.614, 2.94], [14.052, 12.015, 8.309], [1.356, 3.306, 0.265], [13.401, 14.221, 5.601], [10.272, 1.781, 10.193], [3.564, 8.671, 12.956], [6.971, 10.575, 0.001], [5.967, 1.918, 11.073], [10.5, 7.88, 2.056], [10.224, 5.048, 13.632], [9.201, 7.127, 0.045], [6.548, 6.851, 14.379], [12.276, 8.99, 11.04], [14.313, 10.907, 2.198], [14.034, 10.372, 12.029], [5.335, 13.957, 13.954]], "Si": [[11.104, 5.297, 11.416], [12.62, 11.976, 13.137], [14.185, 5.142, 0.301], [11.823, 13.04, 11.186], [3.053, 4.416, 13.324], [6.823, 0.699, 0.913], [8.707, 12.211, 13.906], [4.278, 10.851, 7.045], [6.789, 9.658, 5.772], [8.129, 13.137, 11.77], [1.952, 5.442, 11.514], [6.749, 2.899, 0.038], [13.567, 3.807, 9.119], [10.034, 1.247, 13.655], [4.823, 4.455, 3.48], [13.71, 12.83, 0.665], [8.201, 2.871, 10.872], [8.977, 14.231, 0.689], [5.19, 3.474, 12.819], [0.12, 6.4, 12.75], [12.68, 0.292, 1.596], [10.634, 12.005, 9.387], [9.856, 7.994, 4.421], [4.649, 1.957, 9.075], [12.056, 3.249, 10.848], [1.338, 11.73, 5.266], [8.18, 4.193, 8.939], [12.121, 1.938, 0.002], [5.912, 14.03, 11.65], [1.425, 3.913, 9.661], [10.678, 10.912, 13.937], [12.919, 6.709, 11.113], [10.085, 0.013, 11.698], [8.726, 3.192, 13.187], [4.572, 3.804, 7.584], [3.903, 12.807, 8.3], [12.307, 6.597, 3.012], [10.686, 1.493, 7.892], [12.005, 4.194, 0.584], [6.483, 7.804, 4.374]], "Te": [[6.983, 4.503, 2.026], [10.612, 13.486, 7.182], [11.598, 9.774, 8.629], [5.287, 2.808, 5.371], [11.036, 10.433, 1.915], [12.147, 7.503, 5.346], [4.06, 12.432, 10.814], [2.33, 11.966, 3.004], [13.683, 14.128, 9.956], [8.251, 6.21, 5.155], [5.944, 0.395, 3.182], [4.207, 6.732, 4.458], [1.674, 13.642, 7.011], [2.621, 3.476, 2.736], [2.107, 9.659, 6.509], [3.63, 6.493, 0.234], [5.648, 0.049, 7.686], [6.269, 8.879, 2.065], [2.317, 4.889, 7.492], [3.276, 7.36, 10.612], [5.475, 11.628, 4.976], [1.21, 13.306, 13.56], [13.324, 11.569, 4.738], [6.493, 5.451, 11.992], [13.754, 2.258, 12.523], [12.799, 2.662, 6.98], [6.15, 5.57, 8.389], [6.407, 8.919, 12.494], [8.23, 11.477, 9.896], [8.674, 2.687, 6.915], [14.192, 1.141, 3.399], [10.033, 8.9, 12.518], [10.453, 14.269, 2.771], [3.072, 0.726, 0.118], [1.079, 10.422, 9.917], [0.467, 8.726, 13.814], [9.786, 6.085, 9.373], [2.349, 1.546, 10.06], [9.211, 10.243, 5.401], [5.84, 9.181, 8.071], [11.237, 4.316, 2.977], [0.233, 6.618, 2.318], [13.688, 6.329, 8.753], [4.664, 11.66, 0.347]]}}, "structure_relaxed_by_dft": {"cubic_cell_side_angstrom": 14.437, "positions_angstrom": {"Ge": [[3.079, 0.511, 2.782], [14.198, 11.885, 8.271], [1.375, 3.258, 0.258], [13.317, 14.1, 5.884], [10.264, 1.868, 10.197], [3.529, 8.684, 12.799], [6.958, 10.55, 14.338], [5.998, 1.954, 11.032], [10.54, 7.916, 2.082], [10.208, 5.087, 13.657], [9.163, 7.195, 0.092], [6.485, 6.924, 14.295], [12.274, 9.018, 11.053], [14.19, 10.867, 2.148], [14.034, 10.325, 12.113], [5.381, 13.928, 13.837]], "Si": [[11.066, 5.331, 11.424], [12.621, 11.999, 13.12], [14.169, 5.082, 0.325], [11.906, 13.111, 11.15], [3.058, 4.396, 13.299], [6.802, 0.691, 0.874], [8.683, 12.217, 13.851], [4.18, 10.789, 7.08], [6.699, 9.548, 5.738], [8.182, 13.103, 11.672], [1.907, 5.384, 11.503], [6.725, 2.895, 0.025], [13.569, 3.805, 9.15], [10.037, 1.237, 13.653], [4.828, 4.377, 3.468], [13.699, 12.851, 0.66], [8.209, 2.959, 10.906], [8.941, 14.202, 0.686], [5.186, 3.474, 12.784], [0.098, 6.352, 12.766], [12.668, 0.302, 1.644], [10.744, 12.028, 9.385], [9.86, 8.002, 4.451], [4.708, 1.898, 9.021], [12.053, 3.289, 10.881], [1.344, 11.723, 5.214], [8.138, 4.262, 8.971], [12.112, 1.941, 0.044], [5.974, 14.022, 11.529], [1.436, 3.836, 9.681], [10.674, 10.959, 13.918], [12.896, 6.727, 11.14], [10.122, 0.049, 11.652], [8.734, 3.2, 13.215], [4.575, 3.714, 7.518], [3.901, 12.774, 8.274], [12.306, 6.605, 3.064], [10.662, 1.583, 7.901], [11.976, 4.195, 0.609], [6.463, 7.74, 4.268]], "Te": [[6.952, 4.526, 1.972], [10.506, 13.543, 7.192], [11.904, 9.904, 8.573], [5.301, 2.692, 5.322], [10.858, 10.53, 1.959], [12.124, 7.455, 5.425], [4.021, 12.487, 10.802], [2.306, 11.792, 2.921], [13.675, 14.148, 9.735], [8.242, 6.195, 5.12], [5.818, 0.226, 3.079], [4.2, 6.647, 4.441], [1.852, 13.726, 6.88], [2.611, 3.41, 2.733], [1.989, 9.641, 6.532], [3.627, 6.541, 0.155], [5.78, 14.364, 7.721], [6.174, 9.102, 2.112], [2.262, 4.673, 7.421], [3.191, 7.28, 10.504], [5.406, 11.569, 5.021], [1.202, 13.332, 13.492], [13.27, 11.56, 4.724], [6.513, 5.473, 11.983], [13.732, 2.232, 12.526], [12.768, 2.762, 6.975], [6.055, 5.538, 8.374], [6.398, 8.915, 12.36], [8.386, 11.33, 9.889], [8.608, 2.73, 6.947], [13.95, 1.14, 3.641], [10.063, 8.898, 12.556], [10.406, 14.285, 2.768], [3.112, 0.755, 14.414], [1.18, 10.442, 10.06], [0.411, 8.639, 13.918], [9.743, 6.169, 9.397], [2.424, 1.495, 10.052], [9.117, 10.206, 5.468], [5.768, 9.141, 8.081], [11.135, 4.355, 2.97], [0.261, 6.446, 2.414], [13.715, 6.336, 8.802], [4.634, 11.63, 0.224]]}}, "run_times": ["melt and quench on a learned NEP in LAMMPS, and an anneal on PET-MAD-S 1.6, 6 runs (100 atoms): 1,042 to 1,364 s each on 4 vCPUs (AMD EPYC).", "r²SCAN+rVV10 relaxation in VASP, 6 runs (100 atoms): 414 to 1,513 s each on 16 vCPUs (AMD EPYC, Intel Xeon).", "r²SCAN response to a field in VASP, 3 runs (100 atoms): 2,183 to 2,359 s each on 16 vCPUs (AMD EPYC).", "r²SCAN+rVV10 force constants in VASP, 3 runs (100 atoms): 632 to 733 s each on 16 vCPUs (AMD EPYC).", "r²SCAN+rVV10 elastic constants in VASP, 6 runs (100 atoms): 555 to 941 s each on 16 vCPUs (AMD EPYC, Intel Xeon).", "HSE06 levels in VASP, 4 runs (100 atoms): 137 to 229 s each on 16 vCPUs (AMD EPYC, Intel Xeon).", "r²SCAN optical spectrum in VASP, 4 runs (100 atoms): 556 to 759 s each on 16 vCPUs (AMD EPYC).", "r²SCAN response to a field in VASP, with no result: 85 s on 16 vCPUs (AMD EPYC)."]}